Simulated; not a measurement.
{"property": "binding of a point defect to a dislocation", "host": "SiC", "host_structure": "zinc-blende", "dislocation": "90° Shockley partial", "burgers_vector": "1/6⟨112⟩, 1.78 Å long", "line": "⟨110⟩", "glide_plane": "{111}", "core": "C core", "form": "glide set, with the double-period reconstruction", "defect": "B in place of C", "series": ["Substitutes for C, and its vacancy, at the 90° Shockley partial (C core; double period) in 3C-SiC, by defect", "B in place of C at the dislocations of 3C-SiC, by dislocation"], "definition": "The defect's energy in the perfect crystal less that at its best place found at the core, each over the same cell without it, so that a positive value means attraction. The defect is defined by the atoms added and removed, and may take any shape. The main value has the Fermi level at the middle of each method's own gap, and on each side the charge that HSE06 makes stable there, among those found. The cores' own bands keep their filling.", "cell": "A periodic cell of 576 atoms, 12.3 Å long along the line, has two straight dislocations of opposite sign, joined by a ribbon of intrinsic stacking fault. Each lies 15 Å from the nearest other, and the cell was strained to cancel its mean stress, except along the line. The two cores are chemically unlike. One dislocation takes the defect.", "method": "Plane-wave PAW DFT in our DFT code, at 0 K, with no vibrations or spin–orbit coupling. Every run has a cutoff of 330 eV (the middle of its fade, and below the program's default for many elements) and Gaussian smearing of 0.01 eV. r²SCAN relaxed the structures, at its own lattice. The values in HSE06 and a dielectric-dependent r²SCAN hybrid (15.3% exact exchange, which is 1/ε∞ in r²SCAN) are single points on those. Each supercell's energy follows our DFT code's search for lower electronic states, magnetic ones included. The reference is a perfect supercell of 576 atoms with the same length along the line. Forces are under 0.02 eV/Å, at the k-point (¼, ¼, ¼). Charged cells have Kumagai and Oba's correction, with r²SCAN's static permittivity (a mean of 9.8), and the two cells are aligned by the potential at the atoms farthest from the cores. A charge counts only where our own test finds its carriers bound to the defect, and not spread through the cell or along a core. A carrier that only a hybrid's own relaxation would trap is missed.", "search": "At the core the learned potential PET-MAD made 66 relaxations, from unlike sites and from random leaps. At each charge of the main search another learned potential relaxed 46 starts. DFT relaxed 19 structures: the lowest of those and some sites picked for their strain or bonding, and at other charges its own lowest and some with a bond opened. The perfect crystal was searched likewise, with 6 in DFT.", "known_errors": "This kind of calculation missed its small check against measurements. In Si, r²SCAN binds neutral O 44% and neutral B 90% more strongly than measured, and neutral Au 53% more weakly, though measurements average over sites. A weaker check of sites, mostly against images of nitride alloys, passed with 9 of 10: in eight cases in GaN, AlN and diamond (four from one experiment) r²SCAN puts the solute on the observed side of the core, as its size alone would, and in GaN it picks the dislocation that gathers more Al, but not the one that gathers more Mg. Binding energies in other hosts, and the charge levels, are unchecked. In 15 repeats, a cell with 1.8 times the atoms changed r²SCAN's binding by 0.025 eV (3%) on average, and by up to 0.08 eV (20%) for a charged dopant in GaAs. In 5, a longer line changed it by 0.016 eV (1%) on average. In 29 random cases, two searches from different seeds, one twice as wide and neither with exchanges of atoms, gave main values within 0.05 eV in 25. For a vacancy and an interstitial in SiC they differed by 0.6 and 0.7 eV (19 and 66%). In 6 cases the energy at some charge differed by over 0.1 eV, so the other charges and the levels are less sure. On 67 bindings in 14 semiconductors, r²SCAN in VASP differed by 0.024 eV (2%) on average, and at most by 0.18 eV (43%), for Cu in InP. That leaves out five in which VASP ended in another spin state, and those in which it gave no value. In 58 tests of r²SCAN, PBEsol and RPBE on small cells, these settings gave forces within 0.5% of those at 600 eV with the default cores.", "charge": {"at_the_core": 0, "in_the_perfect_crystal": -1}, "binding_energy_eV": {"r²SCAN": 1.56, "HSE06": 1.63, "dielectric-dependent r²SCAN hybrid": 1.64}, "agreement": "All find attraction. They span 0.08 eV, or 5% of their mean size.", "by_charge": {"+3": {"r²SCAN at the core": "leaves holes in a band", "r²SCAN in the perfect crystal": "leaves holes in a band"}, "+1": {"r²SCAN at the core": "1 C + 1 Si at 1.56–1.93 Å, 0.0 μB", "r²SCAN in the perfect crystal": "4 Si at 1.92–1.98 Å, 2.0 μB", "binding_eV": {"r²SCAN": 2.59, "HSE06": 3.01}}, "0": {"r²SCAN at the core": "1 C + 1 Si at 1.63–1.91 Å, 1.0 μB", "r²SCAN in the perfect crystal": "4 Si at 1.92–1.99 Å, 1.0 μB", "binding_eV": {"r²SCAN": 2.0, "HSE06": 2.07}}, "−1": {"r²SCAN at the core": "1 C + 3 Si at 1.71–2.05 Å, 0.0 μB", "r²SCAN in the perfect crystal": "4 Si at 1.91 Å, 0.0 μB", "binding_eV": {"r²SCAN": 1.42, "HSE06": 1.41}}}, "charge_levels": {"about": "Transitions between the charges that count, in eV above the perfect crystal's valence edge, so with no shallow, hydrogen-like ones. HSE06 has only the charges that r²SCAN makes stable in or near its gap, at the core or in the crystal. The core's are given only within the window in which the clean core stays neutral, as judged by the clean array's bands and by opening a bond to trap two carriers.", "r²SCAN": {"crystal's_gap": 1.72, "in_the_perfect_crystal": {"+1/0": 0.03, "0/−1": 0.42}, "window": [0.52, 1.72], "at_the_core": {"+1/0": 0.62, "0/−1": 1.0}, "binding_eV_with_the_Fermi_level_at_the_window's_ends": [2.0, 1.42]}, "HSE06": {"crystal's_gap": 2.23, "in_the_perfect_crystal": {"+1/0": 0.13, "0/−1": 0.67}, "window": [0.55, 2.23], "at_the_core": {"+1/0": 1.07, "0/−1": 1.33}, "binding_eV_with_the_Fermi_level_at_the_window's_ends": [2.59, 1.41]}}, "by_place": {"about": "r²SCAN's binding at each unlike place that it relaxed, with the charge −1 there and in the perfect crystal.", "columns": ["x from the core's middle (Å)", "y", "the clean site's volume (% over the crystal's)", "nearest atoms", "binding (eV)"], "rows": [[-0.6, -0.1, -4.4, "1 C + 3 Si at 1.71–2.05 Å", 1.42], [0.8, -0.1, -5.6, "1 C + 3 Si at 1.73–2.01 Å", 1.37], [2.1, -0.1, -2.1, "1 C + 3 Si at 1.74–2.00 Å", 1.23], [0.2, 2.5, 7.3, "4 Si at 1.92–1.98 Å", 0.54], [-7.1, 7.6, 0.3, "4 Si at 1.91 Å", 0.04, "between the dislocations"], [-1.7, -2.6, -8.1, "4 Si at 1.85–1.88 Å", -0.64]]}, "structures_in_r²SCAN": {"about": "Of the main states. Atoms are given in Å from the guest, with z along the line, and at the core y normal to {111}. The crystal's nearest neighbours are 1.89 Å apart. A Löwdin charge depends on its basis, and suits only a comparison of the two places.", "clean_core": {"period_ang": 6.16, "in_6.16_ang_of_line": {"rings_of_3_4_5_or_7_atoms": {"5": 4, "7": 8}, "atoms_without_their_four_usual_neighbours": {"C bonded to 1 C and 3 Si": 4}}, "shortest_and_longest_bonds_ang": {"Si–C": [1.82, 2.01], "C–C": [1.68, 1.69]}, "least_and_greatest_bond_angle_deg": [92, 136]}, "at_the_core": {"ang_from_the_core's_middle": 0.7, "side": "level with its middle", "clean_site's_Voronoi_volume_percent_over_the_crystal's": -4.4, "clean_site's_neighbours": {"C": 1, "Si": 3}, "electron's_potential_energy_at_the_clean_site_over_the_far_atoms'_eV": -0.9, "nearest_atoms": "1 C + 1 Si at 1.63–1.91 Å", "ang_off_its_site": 0.22, "host_atoms_that_moved_over_0.3_bonds": 0, "Lowdin_charge_e": -0.53, "moment_added_to_the_cell_muB": 1.0, "guest's_Hirshfeld_moment_muB": 0.24, "atoms": ["B 0.00 0.00 0.00", "C -1.52 -0.03 0.58", "Si 1.33 0.69 1.18", "Si 0.68 -1.94 -0.68", "Si 0.21 0.65 -2.06", "Si -2.39 0.71 -0.86", "Si -1.81 -1.86 0.73", "C 0.85 2.59 0.86", "C -1.56 0.06 -2.40", "C -1.03 -2.55 -0.80", "C 1.58 -2.51 0.84", "C 3.05 0.06 0.69", "Si 0.82 -1.85 2.44", "Si -2.26 0.70 2.18", "Si -0.18 3.18 -0.70", "C 1.41 -0.04 2.96"]}, "in_the_perfect_crystal": {"nearest_atoms": "4 Si at 1.91 Å", "ang_off_its_site": 0.0, "host_atoms_that_moved_over_0.3_bonds": 0, "Lowdin_charge_e": -1.14, "moment_added_to_the_cell_muB": 0.0, "charge_correction_eV": 0.1, "atoms": ["B 0.00 0.00 0.00", "Si -0.90 0.64 1.56", "Si -0.90 0.64 -1.56", "Si 0.00 -1.91 0.00", "Si 1.80 0.64 0.00", "C 0.00 0.00 3.11", "C 0.00 0.00 -3.11", "C -1.80 -2.54 0.00", "C 0.90 -2.54 1.55", "C 2.70 0.00 1.55", "C 0.90 -2.54 -1.55", "C 2.70 0.00 -1.55", "C -2.70 0.00 1.56", "C 1.80 2.54 0.00", "C -0.90 2.54 1.56", "C -0.90 2.54 -1.56", "C -2.70 0.00 -1.56"]}}, "run_times": ["r²SCAN relaxation of the host alone in the dipole's cell, with a search for lower electronic states, in our DFT code (576 atoms): 19 s on one H100.", "a search of a defect's sites and shapes, with the learned potential PET-MAD, 2 runs (576 atoms): 190 to 306 s each on 16 vCPUs (AMD EPYC, Intel Xeon).", "r²SCAN relaxation of the defect in the dipole's cell, with a search for lower electronic states, in our DFT code, 19 runs (576 atoms): 18 to 78 s each on one H100.", "relaxations with a learned potential, and not DFT, 8 runs (576 atoms): 6 to 12 s each on one shared H100.", "r²SCAN relaxation of the host after the guest has left, in the dipole's cell, with a search for lower electronic states, in our DFT code (576 atoms): 25 s on one H100.", "HSE06 single point of the defect in the dipole's cell, with a search for lower electronic states, in our DFT code, 3 runs (576 atoms): 29 to 33 s each on one H100.", "HSE06 single point of the host alone in the dipole's cell, with a search for lower electronic states, in our DFT code (576 atoms): 29 s on one H100.", "r²SCAN relaxation of carriers that the clean core traps, in the dipole's cell, with a search for lower electronic states, in our DFT code, 2 runs (576 atoms): 24 to 63 s each on one H100.", "dielectric-dependent r²SCAN hybrid single point of the defect in the dipole's cell, with a search for lower electronic states, in our DFT code (576 atoms): 46 s on one H100.", "dielectric-dependent r²SCAN hybrid single point of the host alone in the dipole's cell, with a search for lower electronic states, in our DFT code (576 atoms): 43 s on one H100.", "r²SCAN relaxation of the host alone in the perfect supercell, with a search for lower electronic states, in our DFT code (576 atoms): 245 s on 16 vCPUs (AMD EPYC).", "r²SCAN relaxation of the defect in the perfect supercell, with a search for lower electronic states, in our DFT code, 6 runs (576 atoms): 17 to 122 s each on one H100.", "HSE06 single point of the defect in the perfect supercell, with a search for lower electronic states, in our DFT code, 3 runs (576 atoms): 30 to 36 s each on one H100.", "HSE06 single point of the host alone in the perfect supercell, with a search for lower electronic states, in our DFT code (576 atoms): 29 s on one H200.", "dielectric-dependent r²SCAN hybrid single point of the defect in the perfect supercell, with a search for lower electronic states, in our DFT code (576 atoms): 38 s on one H100.", "dielectric-dependent r²SCAN hybrid single point of the host alone in the perfect supercell, with a search for lower electronic states, in our DFT code (576 atoms): 36 s on one H200."]}